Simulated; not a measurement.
{"formula": "YMgInSn", "space_group": "Pmmm", "property": "Mössbauer parameters", "of": {"nucleus": "119Sn"}, "method": {"name": "r²SCAN", "program": "dft", "known_error": "In our tests its isomer shifts missed 27 measured ones by 0.12 mm/s on average, and its splittings were typically a quarter off, and too large for tin(II)."}, "notes": ["The parameters are for atoms at rest. Velocities are for the γ ray of 23.87 keV. The splitting has the sign of eQVzz, for the excited level's tabulated quadrupole moment Q of −132 mb (Stone, IAEA, INDC(NDS)-0833, 2021).", "The isomer shift is against CaSnO₃ or SnO₂, from the density at the nucleus by a straight line that is fitted to the measured shifts of 27 sites. How well it ranks similar crystals hasn't been tested.", "Spin–orbit coupling is left out, which can move the gradients at and beside In and Sn. In our tests it moved some heavy elements' by next to nothing, and Bi's in Bi₂Se₃ by over half."], "values": {"sites": {"Sn": {"isomer_shift_mm_per_s": 2.05, "quadrupole_splitting_mm_per_s": -1.6, "Vzz_1e21_V_per_m2": 18.2, "asymmetry": 0.6, "Vzz_axis": "along c"}}}, "structure": {"cell": {"a": 4.426, "b": 4.625, "c": 4.738}, "sites": [["Y", "1a", 0, 0, 0], ["Mg", "1g", 0, 0.5, 0.5], ["In", "1d", 0.5, 0, 0.5], ["Sn", "1f", 0.5, 0.5, 0]], "relaxed_in": "r²SCAN", "starting_structure": "a calculated one from the Alexandria database"}, "ground_state": {"method": "r²SCAN", "program": "dft", "energy_above_hull_meV_per_atom": 35, "magnetic_order": "none"}, "notes_on_the_results": {"notes": ["By Löwdin's projections, Sn's valence shell holds 1.43 s and 3.08 p electrons, of which the p orbital along the axis of Vzz holds 0.90 electrons, and the two across it 1.09 each on average. These counts move charge from anions to cations, so they compare only between sites with like neighbours, and to about 0.03 electron. In our tests an imbalance of under 0.2 electron followed the gradient poorly. In a few test crystals an s electron was worth about +3.6 mm/s of shift, and a p electron −0.4."]}, "run_times": {"this_property": ["r²SCAN single point with electric field gradients, 2 runs (4 atoms): 10 s (4,056 k-points) and 27 s (10,404 k-points) on 16 vCPUs (AMD EPYC).", "r²SCAN single point (4 atoms, 2,200 k-points): 21 s on 4 vCPUs (AMD EPYC).", "Together these used 11 vCPU-minutes."]}}